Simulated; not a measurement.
{"formula": "Nb3Se5Cl7", "space_group": "P2_1/m", "property": "relaxed structure and ground state", "method": {"name": "revPBE", "program": "dft", "in_general": "The crystal is relaxed with density functional theory in a plane-wave PAW code, using revPBE, a GGA functional, with spin. DFT starts from a learned potential's guess (PET-MAD or PET-OMat) where that lies near the starting structure, and from the starting structure too where the guess goes far. A few collinear magnetic orders are tried wherever a moment survives, and the relaxation keeps the starting symmetry unless such an order lowers it. All this is at 0 K, for perfectly ordered crystals, without zero-point energy, spin–orbit coupling, a Hubbard U or long-range dispersion forces."}, "caution": "Some of these results are doubtful; see the notes after them.", "structure": {"cell": {"a": 11.027, "b": 12.746, "c": 9.739, "beta": 97.12}, "sites": [["Nb", "2e", 0.1661, 0.25, 0.1986], ["Nb", "4f", 0.474, 0.1099, 0.4553], ["Se", "2e", 0.1202, 0.25, 0.9636], ["Se", "4f", 0.3034, 0.5314, 0.4863], ["Se", "4f", 0.4142, 0.0277, 0.6884], ["Cl", "2e", 0.3018, 0.25, 0.4826], ["Cl", "2e", 0.5674, 0.25, 0.6365], ["Cl", "2e", 0.5805, 0.25, 0.3205], ["Cl", "4f", -0.045, 0.6165, 0.7279], ["Cl", "4f", 0.3398, 0.1151, 0.2071]], "relaxed_in": "revPBE", "starting_structure": "a measured one from the Crystallography Open Database", "before_relaxation": {"space_group": "P2_1/m", "cell": {"a": 7.599, "b": 12.675, "c": 8.051, "beta": 106.27}, "sites": [["Nb", "2e", 0.0939, 0.25, 0.0223], ["Nb", "4f", 0.4767, 0.11, 0.4392], ["Se", "2e", 0.0697, 0.25, 0.7369], ["Se", "4f", 0.213, 0.5303, 0.3756], ["Se", "4f", 0.315, 0.0265, 0.657], ["Cl", "2e", 0.2108, 0.25, 0.375], ["Cl", "2e", 0.5545, 0.25, 0.6819], ["Cl", "2e", 0.6762, 0.25, 0.3532], ["Cl", "4f", 0.1094, 0.6164, 0.9596], ["Cl", "4f", 0.354, 0.1182, 0.0983]]}}, "values": {"volume_Å3_per_atom": 45.28, "density_g_per_cm3": 2.25, "formation_energy_eV_per_atom": -0.991, "band_gap_eV": 1.22, "least_direct_gap_eV": 1.22, "magnetic_order": "none"}, "measured": ["The calculation began from the structure of COD 1525157 (Rijnsdorp and Jellinek, Journal of Solid State Chemistry 28, 149, 1979)."], "notes_on_the_results": {"notes": ["Relaxed Nb₃Se₅Cl₇: space group P2_1/m, 30 atoms in the primitive cell, 45.28 Å³ per atom, 2.25 g/cm³", "Neighbours: Nb1 has 1 Se at 2.28 Å and 5 Cl (2 at 2.33, 2 at 2.57 and 1 at 2.98 Å) [NbSeCl₅ octahedron, uneven bonds, angles 72 to 104°]. Nb2 has 4 Cl at 2.58 to 2.67 Å, 4 Se (1 at 2.64, 2 at 2.65 and 1 at 2.66 Å) and 1 Nb at 2.97 Å. Se1 has 1 Nb at 2.28 Å. Se2 and Se3 have 1 Se at 2.31 Å and 2 Nb at 2.64 to 2.66 Å. Cl1 has 3 Nb (2 at 2.64 and 1 at 2.98 Å, the nearest two 85° apart). Cl2 and Cl3 have 2 Nb at 2.58 to 2.63 Å (86 to 87° apart). Cl4 has 1 Nb at 2.33 Å. Cl5 has 2 Nb at 2.57 and 2.67 Å (112° apart).", "The strongest bonds, judged by their lengths, form chains, and the shortest contact between those is Se–Cl at 4.87 Å.", "DFT ends in this structure from a learned potential's guess, which lay near the starting structure.", "Formation energy: −0.991 eV per atom, from bcc Nb (space group Im-3m), trigonal Se (space group P3_121) and Cl₂ molecules.", "Magnetism: no moments. No lower state came from starting with parallel or opposed spins.", "Band gap (revPBE): 1.22 eV, direct, at the zone-boundary point k = (0.5, 0, −0.5). The conduction bands are as low at Γ, to within 0.01 eV. Here k is in the reciprocal axes of the conventional cell."], "on_the_method": {"caveats": ["Its layers, chains or molecules are all but unbound in this functional, so its volume probably depends on where the relaxation stopped."]}}, "run_times": {"this_calculation": ["revPBE single point, 3 runs (30 atoms): from 12 s (6 k-points, light settings) to 30 s (12 k-points, spin-polarised) on 4 vCPUs (AMD EPYC), summing to 71 s.", "revPBE relaxation, 3 runs (30 atoms): from 7 s (8 k-points, 2 steps) to 56 s (12 k-points, 21 steps) on 16 vCPUs (AMD EPYC), summing to 82 s.", "revPBE single point with band energies, 2 runs (30 atoms, 8 k-points): 14 s (bands at 29 k-points) and 19 s (bands at 41 k-points) on 16 vCPUs (AMD EPYC).", "Together these used 35 vCPU-minutes."]}}